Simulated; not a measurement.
{"formula": "Ce3TaO6Br3", "space_group": "P6_3/m", "property": "band gap", "method": {"name": "HSE06, without phonons or spin–orbit coupling", "program": "dft"}, "notes": ["HSE06 exaggerates a metal's splitting of the spins, and can make a half-metal of one that really has no such gap, or no moments.", "The calculation keeps the crystal's symmetry, so it could miss a gap that needs orbitals or charges to order, or atoms to pair.", "The remaining notes are on the crystal's structure and ground state.", "r²SCAN+U can choose the wrong magnetic order, or give one to a crystal that really has none."], "caution": "Some of these results are doubtful; see the notes after them.", "structure": {"cell": {"a": 9.55, "c": 5.521}, "sites": [["Ce", "6h", 0.4198, 0.0831, 0.25], ["Ta", "2c", "1/3", "2/3", 0.25], ["O", "12i", 0.1571, 0.5297, 0.018], ["Br", "6h", 0.0485, 0.8039, 0.25]], "relaxed_in": "r²SCAN+U (U = 1 eV on Ce)", "starting_structure": "a guess, made by putting other elements into another crystal's structure, and relaxing or resizing it with learned potentials"}, "values": {"band_gap_eV": 0.0, "gap_of_one_spin_eV": 4.4, "sizes_of_the_largest_moments_within_atomic_spheres_μB": {"Ce": 0.65}}, "ground_state": {"method": "r²SCAN+U", "program": "dft", "energy_above_hull_meV_per_atom": 0, "band_gap_eV": 0.0, "band_gap_with_spin_orbit_eV": 0.0, "magnetic_order": "ferromagnetic", "kind_of_order_is_decided_in_this_method": false}, "notes_on_the_results": {"notes": ["The bands touch, cross or nearly do, so any gap is under 0.05 eV.", "The band edges aren't followed once the gap has closed, so how far the bands overlap or have crossed is unknown.", "It is a half-metal in HSE06: the minority spin has a gap of 4.40 eV, with the Fermi level about 0.8 eV above the gap's lower edge.", "In r²SCAN+U it is a half-metal too.", "The remaining notes are on the crystal's structure and ground state.", "The magnetic order is undecided, since the lowest states are too close to rank with confidence.", "The ground state's Fermi level lies less than 0.1 eV below a gap of about 1.3 eV, with 2 holes between them for every 26 atoms.", "The crystal comes out as a metal with its U, which suits insulators: a U favours moments, and an order of charges or orbitals that would open a gap can be missed."], "on_the_method": {"known_error": "In our tests HSE06 and r²SCAN disagreed on which magnets are half-metals, as on Co₂MnSi and Co₂FeSi, and we have no test of one spin's gap against measurement."}}, "run_times": {"this_property": ["HSE06 single point with band energies, with its SCF unconverged, 2 runs (26 atoms, 45 k-points, bands at 7 k-points, spin-polarised): 3.5 to 8.4 min each on 16 vCPUs (Intel Xeon).", "PBEsol+U single point, 2 runs (26 atoms, 12 k-points, spin-polarised): 36 s to 6.2 min each on 4 vCPUs (Intel Xeon).", "PBEsol+U search for the lowest filling of the orbitals (26 atoms, 12 k-points, spin-polarised, light settings): 11 min on 4 vCPUs (Intel Xeon).", "HSE06 single point with band energies (26 atoms, 45 k-points, bands at 7 k-points, spin-polarised): 23 min on 32 vCPUs (Intel Xeon).", "Together these used 16 vCPU-hours."]}}